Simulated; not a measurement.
{"formula": "NaTiO(AsO4)", "space_group": "P2_1/c", "property": "lattice thermal conductivity", "of": {"temperature_K": 300}, "method": {"name": "the phonons' Boltzmann equation with three-phonon, four-phonon and isotope scattering, and wave-like tunnelling between branches, on forces from r²SCAN", "program": "The DFT code, phono3py 4.13 and FourPhonon 1.3, with our own scripts for the force constants", "known_error": "In our test of r²SCAN near 300 K on 44 crystals that are bonded in three dimensions, it lay typically 13% above single crystals' measured values and 50% above polycrystals', and one in ten was off by a factor of 2."}, "notes": ["The crystal is taken as perfectly ordered, and any mixing of its elements on one kind of site, as in a solid solution, would usually lower the conductivity, and greatly if their masses differ widely.", "The conductivity is a mean over directions, for the perfect lattice as it is at 0 K, whether or not that survives to this temperature.", "The force constants were fitted to the forces in 70 randomly displaced supercells, with Born charges found by perturbation theory with r²SCAN.", "The strongest bonds set the cubic forces' share, which says little of a loosely held atom.", "The carriers' medians are weighted by the heat that each mode carries, and that of the free path needn't be the product of the other two. These medians follow whichever modes still carry the heat, so more scattering can raise them.", "Branches are counted from the lowest at each wavevector.", "The phonons' mesh has 175 wavevectors, and a listed mode's share of the heat is that of all its equivalent wavevectors together. The modes nearest Γ also stand for the longer waves that the mesh misses, so their shares, and those of the lowest frequencies, depend on the mesh. The four-phonon rates are sampled at random, so the lifetime and share of a mode that is scattered mostly that way can be far off.", "Tunnelling between branches is in the conductivity, and is left out of the shares of the heat and of the medians.", "An element's sites are numbered in the order in which the structure lists them.", "Wavevectors q are in the reciprocal axes of the conventional cell.", "The remaining notes are on the crystal's structure and ground state.", "In a wide-gap oxide of Ti, V, Nb, Ta, Mo or W, the gap in r²SCAN is typically 0 to 15% below the measured edge of absorption, by our tests."], "values": {"conductivity_W_per_m_K": 2.8, "conductivity_by_axis_W_per_m_K": {"a": 2.5, "b": 2.8, "c": 2.6}, "principal_conductivities_W_per_m_K": [2.4, 2.8, 3.2], "isotopically_pure_conductivity_W_per_m_K": 2.8, "conductivity_in_100_nm_grains_W_per_m_K": 2.4, "conductivity_by_axis_within_one_100_nm_grain_W_per_m_K": {"a": 2.3, "b": 2.3, "c": 2.4}, "frequency_below_which_heat_is_carried_in_100_nm_grains_cm-1": {"50%": 76, "90%": 478}, "percent_of_heat_by_the_lowest_three_branches_in_100_nm_grains": 55, "lattice_thermal_diffusivity_mm2_per_s": 1.1, "isochoric_heat_capacity_MJ_per_m3_K": 2.55, "heat_carriers": {"median_free_path_nm": 13, "median_speed_km_per_s": 3.2, "median_lifetime_ps": 3.3, "percent_of_heat_capacity_that_carries_half_the_heat": 0.8}, "frequency_below_which_heat_is_carried_cm-1": {"50%": 66, "90%": 416}, "percent_of_heat_by_frequency_cm-1": {"0 to 100": 64, "100 to 200": 14, "200 to 300": 7, "300 to 400": 4, "400 to 500": 3, "500 to 600": 0, "600 to 700": 4, "over 700": 3}, "percent_of_heat_by_branch": {"1": 24, "2": 21, "3": 17, "4": 1, "5": 0, "6": 1, "7 to 96": 36}, "modes_that_carry_the_most_heat": [{"branch": 3, "at": "q = (0, 1/5, 0)", "equivalent_wavevectors": 2, "frequency_cm-1": 56, "speed_km_per_s": 7.1, "lifetime_ps": 7.6, "percent_of_heat": 3.8}, {"branch": 3, "at": "q = (0, 0, 1/5)", "equivalent_wavevectors": 2, "frequency_cm-1": 64, "speed_km_per_s": 5.6, "lifetime_ps": 7.5, "percent_of_heat": 2.9}, {"branch": 1, "at": "q = (0, 1/5, 0)", "equivalent_wavevectors": 2, "frequency_cm-1": 21, "speed_km_per_s": 2.9, "lifetime_ps": 35, "percent_of_heat": 2.9}, {"branch": 2, "at": "q = (0, 1/5, 0)", "equivalent_wavevectors": 2, "frequency_cm-1": 30, "speed_km_per_s": 3.7, "lifetime_ps": 20, "percent_of_heat": 2.7}, {"branch": 2, "at": "q = (1/7, 0, 0)", "equivalent_wavevectors": 2, "frequency_cm-1": 29, "speed_km_per_s": 3.8, "lifetime_ps": 18, "percent_of_heat": 2.6}, {"branch": 1, "at": "q = (0, 0, 1/5)", "equivalent_wavevectors": 2, "frequency_cm-1": 32, "speed_km_per_s": 3.3, "lifetime_ps": 19, "percent_of_heat": 2.6}, {"branch": 1, "at": "q = (0, 1/5, 1/5)", "equivalent_wavevectors": 4, "frequency_cm-1": 48, "speed_km_per_s": 3.7, "lifetime_ps": 9.3, "percent_of_heat": 2.5}, {"branch": 3, "at": "q = (0, 1/5, 1/5)", "equivalent_wavevectors": 4, "frequency_cm-1": 76, "speed_km_per_s": 5.2, "lifetime_ps": 4.0, "percent_of_heat": 2.0}], "heat_capacity_weighted_anharmonic_linewidth_percent_of_frequency": 3.6, "cubic_forces_at_classical_thermal_displacements_percent_of_harmonic": 16, "four_phonon_percent_of_heat_carrying_phonons_scattering": 16, "tunnelling_percent_of_conductivity": 26}, "structure": {"cell": {"a": 6.716, "b": 8.779, "c": 7.192, "beta": 114.54}, "sites": [["Na", "4e", 0.2474, 0.075, 0.2367], ["Ti", "4e", 0.2523, 0.7434, 0.9829], ["As", "4e", 0.2495, 0.0678, 0.7486], ["O", "4e", 0.0563, 0.1827, 0.5813], ["O", "4e", 0.1507, 0.5408, 0.3858], ["O", "4e", 0.2502, 0.6856, 0.7511], ["O", "4e", 0.3562, 0.5381, 0.1162], ["O", "4e", 0.4355, 0.1878, 0.913]], "relaxed_in": "r²SCAN", "starting_structure": "a calculated one from the Materials Project"}, "ground_state": {"method": "r²SCAN", "program": "dft", "energy_above_hull_meV_per_atom": 0, "magnetic_order": "none"}, "notes_on_the_results": {"notes": ["The direction of the lowest principal value lies 29° from a.", "The conductivity would be 16% higher without four-phonon scattering, and unchanged in the relaxation-time approximation.", "Our own correction for the longest sound waves, which phono3py's mesh samples poorly, gives 12% of the conductivity.", "The grains' walls are taken to scatter every phonon. The conductivity in grains includes 0.72 W/(m K) of tunnelling, which was calculated again with the walls' scattering added to the modes' widths. The values by axis within one grain include tunnelling.", "Tunnelling isn't calculated again for the mean values without four-phonon scattering and with one isotope of each element, but is held at 0.72 W/(m K).", "By the fitted force constants, the lowest optical mode at Γ is 75 cm⁻¹, with 69% of its kinetic energy on O (25% on O5 and 22% on O1) and 21% on As; and the lowest mode of the waves that double the cell, at q = (0, 1/2, 0), is 55 cm⁻¹, moving the atoms mostly along c, with 35% of its kinetic energy on O, 26% on As, 20% on Na and 20% on Ti. A mode can be low because its atoms are heavy, so these shares needn't show which atom is held most loosely.", "A separate calculation of its harmonic spectrum, by frozen waves, found no imaginary mode at its own wavevectors."]}, "run_times": {"this_property": ["Drawing of randomly displaced supercells: 5 s on 4 vCPUs (AMD EPYC).", "r²SCAN single point, 72 runs: from 8 s (96 atoms, 4 k-points) to 68 s (160 atoms, 6 k-points) on 16 vCPUs, summing to 30 min.", "r²SCAN single point, 2 runs (96 atoms, 2 k-points): 18 to 29 s each on 4 vCPUs (Intel Xeon).", "r²SCAN DFPT permittivity and Born charges with their ground state (32 atoms, 24 k-points, further k-points of its own for the field's response): 66 s on 16 vCPUs (Intel Xeon).", "phono3py and FourPhonon, phonon Boltzmann transport with three-phonon scattering and randomly sampled four-phonon processes, after a fit of force constants to given forces (32 atoms, 175 three-phonon q-points): 10 min on 16 vCPUs (AMD EPYC).", "Together these used 11 vCPU-hours."]}}